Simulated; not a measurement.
{"formula": "Cs2Bi2Al2O7", "space_group": "P-3m1", "property": "electric field gradients and quadrupole couplings", "method": {"name": "r²SCAN", "program": "dft", "known_error": "In our tests on 74 crystals, 83 quadrupole couplings of various elements lay typically 10% from the measured ones, and within 25% four times in five, though small ones can be far off."}, "notes": ["The gradients are for atoms at rest. Vzz is the tensor's principal value of largest size. A coupling is the size of eQVzz/h, for the isotope's tabulated quadrupole moment Q (Stone, IAEA, INDC(NDS)-0833, 2021, and for Bi arXiv:2503.19488). A site's number counts its element's sites in the structure's order. The gradients are calculated with harder PAW data than usual, which can change the gradients at elements other than Bi by about a tenth.", "Spin–orbit coupling is left out, which can move the gradients at and beside Bi. In our tests it moved some heavy elements' by next to nothing, and Bi's in Bi₂Se₃ by over half."], "structure": {"cell": {"a": 5.831, "c": 8.864}, "sites": [["Cs", "2d", "1/3", "2/3", 0.4068], ["Bi", "2d", "1/3", "2/3", 0.8623], ["Al", "2c", 0, 0, 0.1951], ["O", "1a", 0, 0, 0], ["O", "6i", 0.1639, 0.8361, 0.7333]], "relaxed_in": "r²SCAN", "starting_structure": "a calculated one, made by putting other elements into a structure from the Materials Project or the Crystallography Open Database and relaxing it with the learned potential PET-OMat"}, "values": {"sites": {"Cs": {"Vzz_1e21_V_per_m2": 4.45, "asymmetry": 0.0, "isotope": "133Cs", "quadrupole_coupling_size_MHz": 0.369, "highest_NQR_line_MHz": 0.079}, "Bi": {"Vzz_1e21_V_per_m2": -50.4, "asymmetry": 0.0, "Vzz_axis": "along c", "isotope": "209Bi", "quadrupole_coupling_size_MHz": 515, "highest_NQR_line_MHz": 85.8}, "Al": {"Vzz_1e21_V_per_m2": -0.34, "asymmetry": 0.0, "isotope": "27Al", "quadrupole_coupling_size_MHz": 1.22, "highest_NQR_line_MHz": 0.365}, "O1": {"Vzz_1e21_V_per_m2": 2.79, "asymmetry": 0.0, "isotope": "17O", "quadrupole_coupling_size_MHz": 1.73, "highest_NQR_line_MHz": 0.518}, "O2": {"Vzz_1e21_V_per_m2": 7.84, "asymmetry": 0.18, "isotope": "17O", "quadrupole_coupling_size_MHz": 4.85, "highest_NQR_line_MHz": 1.45}}}, "ground_state": {"method": "r²SCAN", "program": "dft", "energy_above_hull_meV_per_atom": 0, "magnetic_order": "none"}, "notes_on_the_results": {"notes": ["By Löwdin's projections, Bi's p orbital along the axis of Vzz holds 0.79 electrons, and the two across it 0.54 each on average. These counts move charge from anions to cations, so they compare only between sites with like neighbours, and to about 0.03 electron. In our tests such counts followed large changes of a gradient, but not always those of about 10%.", "The remaining notes are on the crystal's structure and ground state.", "Without spin–orbit coupling, a wide gap in r²SCAN of an oxide of Bi is typically within about 10% of the measured edge of absorption."]}, "run_times": {"this_property": ["r²SCAN single point with electric field gradients (13 atoms, 240 k-points, 800 eV cutoff): 19 s on 4 vCPUs (AMD EPYC).", "r²SCAN single point (13 atoms, 240 k-points): 8 s on 4 vCPUs (AMD EPYC).", "Together these used 1.8 vCPU-minutes."]}}